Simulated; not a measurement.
{"defect": "a regular Hf atom, as a place where a carrier may trap itself", "place": "2.8 Å into the amorphous HfO₂ from interface 3, the second interface of SiO₂ with HfO₂", "stack": "HfO₂/SiO₂ on Si₀.₇₅Ge₀.₂₅(001)", "series": ["regular sites of one stack as traps, in a stack of HfO₂/SiO₂ on Si₀.₇₅Ge₀.₂₅(001)"], "model": "The clean cell has 289 atoms and is 10.9 × 10.9 Å in the plane. It repeats 16 Å of Si₀.₇₅Ge₀.₂₅, 6 Å of amorphous SiO₂, 10 Å of amorphous HfO₂ and 6 Å of amorphous SiO₂, with no vacuum. The cell is a periodic stack of 16 Å of Si₀.₇₅Ge₀.₂₅(001), at Si's r²SCAN lattice in the plane, and 10 Å of amorphous HfO₂, of about 9.5 g/cm³, with 6 Å of amorphous SiO₂ between them on each side. The alloy is ordered, and its outermost plane on each face is all Si. The channel's two faces have 24 Si–O and 4 Si–H bonds, and 2 Si–Si between their own atoms. The film has just enough oxygen to close every shell. The learned potentials NEP89 and PET-MAD melted the film and cooled it over about 160 ps, with restraints that kept the faces' chosen bonds, the layers and a small dipole, and kept it from crystallising. It was chosen from several such quenches for a clean gap and a weak field in the channel, in r²SCAN, as HfO₂/SiO₂ on Si(001), whose elements were then changed. r²SCAN made and undid 12 defects in it, to let it settle, and relaxed its atoms and its period. A real interface has many local structures, and this is only one model.", "method": "Plane-wave PAW DFT in our DFT code, with waves that fade out about a cutoff of 510 eV and end at 561, the one k-point (¼, ¼, ¼) and 0.01 eV of Gaussian smearing. The meta-GGA r²SCAN and the screened hybrid HSE06 each relaxed all the atoms, at a fixed lattice. The learned potential PET-MAD, which knows no charge, relaxed 32 starts near this site and proposed 2 forms. Rough neutral single points, and then the relaxed states' orbitals, suggested which charges could be stable with the Fermi level between about -1.6 and 2.0 eV on HSE06's scale below. No charge past ±4 was tried, nor past ±2 in a cell that differs from the clean one only by an O atom or an added H. r²SCAN relaxed the likeliest forms, and some that were built by rule, with the charge 0 or −1. In each charge that it held, it also relaxed any new form among the lowest two that another learned potential found from those forms and 32 or more distortions. That search had two rounds, whose starts and forms are counted together, repeats included. The second had more and other distortions, and handed up to twice as many forms to r²SCAN. HSE06 relaxed the lowest of them and further starts, with the charge 0 or −1. Each charge's lowest state was then solved again, in every functional, with a free spin and a search for lower electronic states. A charge counts only if it stays at the defect. Its periodic images are removed by this study's own solution of Komsa and Pasquarello's model, with a Gaussian charge and a fitted dipole between layers of calculated permittivity, lined up at the far atoms. As a check, HSE06 relaxed each state again in a cell of twice the area, without that search. A layer's band edges are calculated apart, in the same functional on a k-mesh, and lined up by the potential at its inner atoms. They are the bulk material's, and lack a thin layer's confinement, though a monolayer's are those of the lone sheet. A crystal's have r²SCAN's shift from spin–orbit coupling, which nothing else has, and a glass's lie in the tails of its bands. No energy has vibrations or temperature.", "known_errors": "Against 10 measured levels of dangling bonds at Si and SiC under SiO₂, HSE06 was 0.58 eV off on average (28% of the gap). That failed our check, as it did no better between like cases than predicting no change. On Si its +1/0 levels were on average 0.31 eV too low (28%), and its 0/−1 levels 0.13 eV too high (12%). On SiC those of a C adatom over a second-layer C, which may not be the measured centre, were 2.01 eV too high (62%). Against 46 measured levels of main-group defects in bulk crystals, placed in the middle of such stacks' channels, HSE06 gave a value for 43, and was 0.13 eV off on average (7% of the gap). That missed our marks, but beat predicting no change between like cases. Against 24 measured levels of transition metals placed likewise, HSE06 was 0.18 eV off on average (13% of the gap). That passed our check. Against 9 measured levels in insulators, which are less surely assigned, HSE06 gave a value for 7, and was 0.54 eV off on average (8% of the insulator's calculated gap), mostly too low. That missed our marks, but beat predicting no change between like cases. Against 36 measured valence offsets at insulators, HSE06 was 0.73 eV off on average (36% of their size), mostly too low. That missed our marks, but beat predicting no change between like cases. HSE06's isotropic hyperfine couplings were a median of 22% from 9 measured ones. That missed our marks, but beat predicting no change between like cases. This stack's HSE06 barrier for holes from amorphous HfO₂ into amorphous SiO₂, as a mean over its interfaces, is 0.54 eV (53%) under the median of 2 laboratories' measurements. A 4×4 k-mesh moved r²SCAN's formation energies of seven defects by up to 0.03 eV (about 1%) in a stack on Si that is 12 Å wide, and a Si vacancy's by 0.18 eV (about 5%) in one of 11 Å. The search for forms had one round unless the method says two, and it can miss a lower one, above all in a glass. After one round, a harder search put some charge over 0.1 eV lower in r²SCAN in 18 of 70 random defects, by 0.55 eV on average (19% of those formation energies) and up to 1.3. After two, a third round did so in 8 of 50 others, by 0.47 eV on average (23% of those formation energies) and up to 1.0. A state with fewer than two unpaired electrons had our DFT code's light search for lower electronic states, and its standard one lowered none of 180 such states. In 139 defects, VASP's r²SCAN levels on the same structures differed by 0.02 eV on average (0.8% of the first layer's HSE06 gap).", "notes": ["The clean stack has this site as it stands, so the formation energies are only those of charging or reshaping it.", "None of the other charges that were tried gave HSE06 a deep level in that range. This cell can't show a shallow level.", "The defect may have further levels in its own layer's wider gap, since a charge whose orbital lies in the bands of Si₀.₇₅Ge₀.₂₅ can't be kept on it here."], "conventions": "Edges, levels and orbitals count from each functional's own valence edge of Si₀.₇₅Ge₀.₂₅, where that layer comes nearest to the defect. A formation energy has the Fermi level there. Atoms keep their numbers in the clean stack. The near atoms' places count from the defect's centre, with z across the layers. Each is at its periodic image nearest that, so a bond may cross the cell's edge. An IAO charge is an atom's charge in our DFT code's intrinsic atomic orbitals.", "the_site_in_the_clean_stack_in_HSE06": {"atoms": [{"atom": "Hf204", "bonds_angstrom": ["O 1.891", "O 2.030", "O 2.032", "O 2.087", "O 2.195"], "iao_charge": 1.59}]}, "band_edges_eV": {"HSE06": {"Si₀.₇₅Ge₀.₂₅": {"valence": 0.0, "conduction": 0.91}, "amorphous HfO₂": {"valence": -3.51, "conduction": 2.04}, "amorphous SiO₂": {"valence": -4.16, "conduction": 3.32}}, "HISS": {"Si₀.₇₅Ge₀.₂₅": {"valence": 0.0, "conduction": 1.17}, "amorphous HfO₂": {"valence": -3.95, "conduction": 2.41}, "amorphous SiO₂": {"valence": -4.7, "conduction": 3.84}}, "TASK": {"Si₀.₇₅Ge₀.₂₅": {"valence": 0.0, "conduction": 0.84}, "amorphous HfO₂": {"valence": -3.25, "conduction": 2.07}, "amorphous SiO₂": {"valence": -3.92, "conduction": 4.58}}, "r²SCAN": {"Si₀.₇₅Ge₀.₂₅": {"valence": 0.0, "conduction": 0.57}, "amorphous HfO₂": {"valence": -2.98, "conduction": 1.46}, "amorphous SiO₂": {"valence": -3.55, "conduction": 2.81}}, "G₀W₀ from HSE06, in the bulk crystal, on HSE06's scale, with no like correction to the defect's levels": {"known_error": "G₀W₀'s edges aren't shown to be better than the hybrids'. It has no vertex terms or vibrations, its gap of Si is 1.41 eV, or 26% over the 1.12 measured at room temperature, and a start from r²SCAN made seven crystals' gaps 6 to 15% narrower.", "Si₀.₇₅Ge₀.₂₅": {"valence": -0.55, "conduction": 0.63}}}, "lowest held charges as the Fermi level rises through the gap of Si₀.₇₅Ge₀.₂₅": {"HSE06": ["0"], "HISS": ["0"], "TASK": ["0"], "r²SCAN": ["0"]}, "charge_states": [{"charge": "0", "formation_energy_eV": {"HSE06": 0.0, "HISS": 0.0, "r²SCAN": 0.0}, "in_HSE06": {"net_spin_moment_mu_B": 0, "atoms": [{"atom": "Hf204", "bonds_angstrom": {"O240": 1.891, "O219": 2.03, "O193": 2.032, "O288": 2.087, "O137": 2.195}, "iao_charge": 1.59, "iao_charge_in_the_clean_stack": 1.59}], "largest_move_of_a_host_atom_angstrom": {"within 5 Å": 0.0, "beyond": 0.01}, "included_correction_for_periodic_images_eV": 0.0, "near_atoms_angstrom": {"Hf204": [0.0, 0.0, 0.0], "O240": [1.61, -0.12, 0.98], "O219": [-1.35, 0.15, 1.51], "O193": [0.74, 0.49, -1.83], "O288": [-0.55, -1.94, -0.55], "O137": [-0.37, 2.15, 0.26], "Hf126": [-2.16, 2.03, 1.13], "Si166": [1.95, 0.07, 2.55], "O247": [2.25, -2.16, -0.85], "O227": [-3.0, 1.38, -0.52], "O192": [0.74, -0.75, 3.36], "Hf174": [1.06, 2.31, -2.64], "Hf123": [2.53, -0.76, -2.61], "O134": [1.7, 1.61, 2.93], "Hf168": [0.74, -3.42, -1.49], "O142": [0.93, -2.07, -3.06], "Hf136": [-2.39, -2.87, -0.9]}}, "change of HSE06's formation energy in a cell of twice the area, eV": 0.0}], "charges_tried_and_not_held": {"HSE06": {"−1": "an electron lay in the stack's own empty states, wholly or in part"}, "r²SCAN": {"−1": "an electron lay in the stack's own empty states, wholly or in part"}}, "run_times": ["r²SCAN relaxation in our DFT code (289 atoms): 197 s on 16 vCPUs (AMD EPYC).", "search of the defect's forms with the learned potential PET-MAD, 2 runs (289 atoms): 155 to 253 s each on 16 vCPUs (AMD EPYC).", "r²SCAN single point with a search for lower states in our DFT code (289 atoms): 242 s on 32 vCPUs (AMD EPYC).", "r²SCAN rough single points on the proposed forms in our DFT code (289 atoms): 287 s on 16 vCPUs (Intel Xeon).", "r²SCAN relaxation in our DFT code, 2 runs (289 atoms): 13 to 37 s each on one H100.", "relaxations with a learned potential, and not DFT, 2 runs (289 atoms): 8 to 16 s each on one shared H100.", "r²SCAN single point with a search for lower states in our DFT code (289 atoms): 21 s on one H100.", "HSE06 relaxation in our DFT code (289 atoms): 642 s on 32 vCPUs (AMD EPYC).", "HSE06 single point with a search for lower states in our DFT code (289 atoms): 87 s on one H200.", "HSE06 relaxation in our DFT code, 4 runs (289 to 578 atoms): 28 to 136 s each on one H100.", "HSE06 single point with a search for lower states in our DFT code (289 atoms): 80 s on one H100.", "HISS single point with a search for lower states in our DFT code, 2 runs (289 atoms): 105 to 110 s each on one H100.", "TASK single point with a search for lower states in our DFT code (289 atoms): 21 s on one H100.", "TASK single point with a search for lower states in our DFT code (289 atoms): 222 s on 32 vCPUs (AMD EPYC)."]}